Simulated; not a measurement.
{"formula": "GeTe", "space_group": "R3m", "property": "point defect", "of": {"defect": "Gd on Ge's site"}, "method": {"name": "DD-RSH-CAM supercell at one k-point, with the atoms relaxed from where r²SCAN+rVV10 left them after a search in PBEsol, and corrected for its size, with r²SCAN+rVV10's changes of energy in a larger supercell of 100 atoms, with the 4f electrons of Gd held in the core, as many as Gd³⁺ has", "program": "VASP 6.6.1, with our DFT code for the band gap and the permittivities, and pydefect 0.10.1 for the correction", "known_error": "This sort of defect wasn't checked systematically, but donors' levels deeper than 0.1 eV were 0.4 eV from measured ones on average, and anion vacancies' 0.2 eV; any level at which the 4f shell of Gd gains or loses an electron is missing, and so is any charge that needs one; those tests had no larger supercell and no relaxation in the hybrid. This method failed a later check on impurities in Ge, which was that check's only host with a gap under 1 eV. It missed 3 of 7 measured levels, and we allowed at most a fifth. With each missed one put at a band edge, it was off by 30% of the gap on average, and a guess of mid-gap by 38%. That leaves out 23 more, which it hadn't settled or hadn't been run for."}, "notes": ["Charges from +1 to −1 were calculated, in a supercell of 50 atoms whose images lie 10.8 Å apart. There, at one mean-value k-point, away from Γ, VASP relaxed 13 defect structures with PBEsol, and then, with r²SCAN+rVV10, the best at each charge that the defect held. A relaxation stops, often at its first step in the second functional, once it is predicted to gain under 4 meV more in the first or 8 meV in the second, and that gain is counted. One that runs out of steps may have up to 50 meV left. The size correction (after Kumagai and Oba) uses a static permittivity of 39 to 104 by axis.", "Only the nearest neighbours are listed, so longer bonds may be left out.", "A shallow level's depth isn't the hybrid's own, since the model takes its mass and permittivity from the study in r²SCAN.", "The remaining notes are on the crystal's structure and ground state.", "A real form can lie above another if it is made at high pressure or temperature. DFT can also misrank two forms, as r²SCAN puts rutile above anatase, and hcp Co above bcc.", "Without spin–orbit coupling, a narrow gap in r²SCAN+rVV10 of a compound of Sb, Te, Hg or Tl can be too wide as well as too narrow."], "caution": "The crystal's structure or ground state is in some doubt; see the notes after the results.", "structure": {"cell": {"a": 4.172, "c": 10.81}, "sites": [["Ge", "3a", 0, 0, 0], ["Te", "3a", 0, 0, 0.4677]], "relaxed_in": "r²SCAN+rVV10", "starting_structure": "a calculated one from the Materials Project"}, "values": {"host_band_gap_eV": 0.56, "stable_charges": [1, 0], "transition_levels": [{"charges": "+1/0", "above_valence_band_eV": 0.56, "below_conduction_band_eV": 0.0, "kind": "shallow donor"}]}, "ground_state": {"method": "r²SCAN+rVV10", "program": "our DFT code", "energy_above_hull_meV_per_atom": 24, "magnetic_order": "none"}, "notes_on_the_results": {"notes": ["VASP then relaxed the perfect cell and three of the defect's structures in DD-RSH-CAM, on the same lattice but without dispersion forces. The perfect cell's atoms moved by up to 0.01 Å, which gained 0.01 eV, and the defect's structures were given the same moves beforehand. The valence-band top is the perfect cell's highest level, moved by r²SCAN's step from its k-point to the true top, and the gap of 0.6 eV is DD-RSH-CAM's by our DFT code. These values leave out spin–orbit coupling, which narrows the ground state's gap by 0.08 eV. DD-RSH-CAM's share of exact exchange falls from 100% at short range to 3% at long range, which is the inverse of the crystal's electronic permittivity, and is half way between at 0.4 Å.", "With r²SCAN+rVV10, VASP also relaxed the states that are stable or nearly so in a larger supercell, of 100 atoms whose images lie 14.0 Å apart, and corrected them likewise. That changed their energies by −0.22 eV at +1 and +0.10 eV at −1. DD-RSH-CAM wasn't run in that cell, and its energies at those charges are given the same changes.", "As the Fermi level rises through the gap, the defect's charge goes from +1 to 0. (+1/0) is shallow: no deeper state of its electron was found, and a hydrogen-like model with a calculated band mass of 0.19 free-electron masses binds it by under 0.01 eV. No negative state was found to be stable in the gap (though the crossing (+1/−1) lies only 0.31 eV inside the conduction band).", "Counting from the valence-band top, the study from r²SCAN+rVV10's energies, in HSE06's gap of 0.7 eV, has (+1/0) shallow, under 0.01 eV from the conduction-band bottom by a hydrogen-like model.", "At a charge of +1, it has 6 Te at 3.05 to 3.08 Å, where Ge had 6 Te at 2.81 to 3.24 Å, and lies 0.4 Å off the site.", "At a charge of −1 it can rearrange, but the best such structure that was found misses being stable by 0.63 eV where it comes nearest: it has 6 Te at 3.00 to 3.13 Å and 2 Ge at 3.51 to 3.65 Å, where Ge had 6 Te at 2.81 to 3.24 Å, and lies 0.5 Å off the site, and 2 Ge atoms have moved 0.8 Å off their sites.", "In DD-RSH-CAM some of the charge is in a band at a charge of 0, so that state is left out.", "The defect's own relaxation in DD-RSH-CAM gained 0.01 eV at +1 and 0.02 eV at −1.", "The 4f electrons of Gd are held in the core, so any band edge, level or trapping that they would bring is left out. At a charge of −1 the extra electrons spread widely from each of the search's usual starting structures that settled in PBEsol, whose conduction band lies too low. So four distorted starting structures were relaxed again at a k-point where that band lies 0.08 eV higher. The lowest structure that kept those electrons localised was relaxed in r²SCAN+rVV10 at the usual k-point, and kept them there too.", "These further numbers aren't settled. A state at a charge of 0 isn't counted, since some of the charge is in a band. If it is counted, then by DD-RSH-CAM's own states, at +1, 0 and −1, (+1/0) lies 0.49 eV inside the conduction band. The energy of so spread an electron depends on the cell. At its one k-point, the perfect crystal's lowest empty level lies 0.41 eV above the conduction-band bottom, and the electron gains up to 0.05 eV by exchange with itself.", "The functionals r²SCAN+rVV10, HSE06 and DD-RSH-CAM agree that this defect can turn positive (a donor level), and that it is stable at a charge of +1 and 0. A level counts here however deep it is, and needn't dope the crystal. The one level that can be compared is (+1/0): r²SCAN+rVV10, HSE06 and DD-RSH-CAM make it shallow by the same hydrogen-like model, and differ by 1% of the gap. These results aren't independent: each hybrid starts from r²SCAN+rVV10's structures and spins and tries no other charge, and r²SCAN+rVV10 takes HSE06's band edges.", "Across a series of dopants on Ge's site in this crystal, r²SCAN+rVV10 and HSE06 agree on the trend of the levels that both give as values. Among 13 dopants, 33 pairs of those levels have the same charges and lie at least 5% of the gap apart in some functional, and both put 33 of these pairs in the same order. That leaves out any level that one of them doesn't settle, on which they may agree less. On whether a dopant can turn positive, negative, both or neither anywhere in the gap, they agree for 17 of the 21 whose stable charges both give. DD-RSH-CAM has too few of those levels to be compared.", "The remaining notes are on the crystal's structure and ground state.", "The crystal lies 24 meV per atom above another structure of this formula, one from Alexandria in space group R-3m, whose strongest bonds, judged by their lengths, form layers."]}, "run_times": {"this_property": ["Our DFT code, r²SCAN DFPT permittivity and Born charges with their ground state (2 atoms, 9×9×9 k-mesh, 18×18×18 k-mesh for the density and further k-points of its own for the field's response): 2.1 min on 4 vCPUs (Intel Xeon 6975P-C).", "Our DFT code, RPA@r²SCAN dielectric matrix at one q-point with its ground state (2 atoms, 2×2×2 k-mesh, 488 empty bands, 150 eV screening cutoff): 3 s on 4 vCPUs (AMD EPYC).", "Our DFT code, DD-RSH-CAM single point (2 atoms, 7×7×7 k-mesh): 14 s on 16 vCPUs (AMD EPYC).", "Our DFT code, DD-RSH-CAM's screened stand-in single point with band energies (2 atoms, 7×7×7 k-mesh, bands at 8 k-points): 44 s on 16 vCPUs (AMD EPYC).", "Our DFT code, r²SCAN single point, 2 runs (2 atoms): 4 s (9×9×9 k-mesh) and 7 s (196 k-points) on 4 vCPUs (Intel Xeon).", "Our DFT code, r²SCAN single point with band energies, 4 runs (2 atoms): from 4 s (432 k-points, bands at 45 k-points) to 12 s (432 k-points, bands at 249 k-points) on 4 vCPUs, summing to 24 s.", "Our DFT code, HSE06 single point with band energies (2 atoms, 7×7×7 k-mesh, bands at 8 k-points): 24 s on 16 vCPUs (AMD EPYC).", "Our DFT code, r²SCAN DFPT Γ-point phonons, permittivity and Born charges with their ground state (2 atoms, 9×9×9 k-mesh, 18×18×18 k-mesh for the density and further k-points of its own for the field's response): 2.0 min on 4 vCPUs (AMD EPYC).", "pydefect, finite-size charge corrections, 17 runs: 2 to 3 s each on 4 vCPUs, summing to 35 s.", "Its runs, timed or not, include those on the perfect crystal, and the semilocal search for the defect's structures."]}}